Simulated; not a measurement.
{"formula": "Pb", "space_group": "Fm-3m", "property": "the elastic constants, and the bulk, shear and Young's moduli", "method": {"name": "small strains, starting from the crystal as relaxed in LDA", "program": "our DFT code", "run_in": "LDA", "as_run": ["Our DFT code strained the relaxed crystal, in LDA."], "in_general": "The cell is strained slightly along each independent direction, its atoms are relaxed, and the elastic constants are read from the stresses, in the ground state's own method and magnetic order. The moduli are Hill's means for a dense polycrystal at 0 K. They say how a perfect crystal gives at first, and nothing of when it yields or breaks. Our DFT code, VASP or ABINIT gives the forces and stresses, and our own scripts fit the constants to them. Outside our DFT code they also relax the atoms, and they correct VASP's stress for its cutoff."}, "notes": ["Our DFT code strained the relaxed crystal, in LDA."], "caution": "Some of these results are doubtful; see the notes after them.", "structure": {"cell": {"a": 4.882}, "sites": [["Pb", "4a", 0, 0, 0]], "relaxed_in": "LDA", "starting_structure": "a measured one from the Crystallography Open Database"}, "values": {"bulk_modulus_in_GPa": 52, "shear_modulus_in_GPa": 13, "Young's_modulus_in_GPa": 36}, "notes_on_the_results": {"notes": ["Elastic constants in GPa (atoms relaxed under strains of about 2%): C₁₁ = 61.1, C₁₂ = 48.0, C₄₄ = 20.8.", "A polycrystal, by Hill's mean: bulk modulus 52.4 GPa, shear modulus 13.1 GPa, Young's modulus 36.3 GPa, Poisson's ratio 0.38. The crystal is so anisotropic that the mean is only a rough guide, since Reuss's and Voigt's bounds put the shear modulus between 11.1 and 15.1 GPa."]}, "run_times": {"this_calculation": ["Our DFT code, LDA relaxation in a fixed cell for the elastic constants, 2 runs (1 atom, 24×24×24 k-mesh, 1 step): 8 to 9 s each on 4 vCPUs (AMD EPYC)."]}}